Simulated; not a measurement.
{"formula": "C3H10HgI3N", "space_group": "P2_1/c", "property": "relaxed structure and formation energy", "method": {"name": "r²SCAN+rVV10", "program": "dft", "known_error": "On molecular and organic crystals with hydrogen in our tests, none with a Hubbard U, it put 14 formation energies 0.1 eV per atom below their measured enthalpies, and made volumes 5% too small, on average. Its competing phases and elements may have used any of our builds. Put on one zero, their energies agreed within 0.13 meV per atom in nine of ten, but about one magnetic run in fifty ended in another state."}, "notes": ["The values with spin–orbit coupling rest on a further run, with no atom moved. All the others leave it out.", "The hull is built from a list of measured and predicted phases of these elements, in the same method. Most of those were relaxed by a learned potential and then loosely by DFT, which in a few left the potential's cell as it was.", "The formation energy leaves out zero-point energy, which matters with so much hydrogen, and in our tests those of compounds rich in N–H bonds lay 0.06 to 0.19 eV per atom below their measured enthalpies.", "An organic compound can lie far above the hull and still keep, since its bonds change only over high barriers.", "The groups are judged by their atoms' distances, and leave out bonds to metals.", "A label such as H1 counts that element's sites, in the structure's order.", "Our list of phases has no other structure of this formula, so none was compared.", "The gap in r²SCAN+rVV10 is typically 20 to 30% too narrow, by our tests.", "With spin–orbit coupling a gap in r²SCAN+rVV10 is usually too narrow, so it needn't be nearer the real one than the gap without."], "caution": "Some of these results are doubtful; see the notes after them.", "structure": {"cell": {"a": 8.807, "b": 15.478, "c": 8.609, "beta": 91.05}, "sites": [["N", "4e", 0.2197, 0.0422, 0.2515], ["H", "4e", 0.0584, 0.1039, 0.3915], ["H", "4e", 0.1252, 0.148, 0.1296], ["H", "4e", 0.1406, 0.0021, 0.1989], ["H", "4e", 0.1392, 0.0072, 0.4717], ["H", "4e", 0.2484, 0.1043, 0.4669], ["H", "4e", 0.2901, 0.1021, 0.0447], ["H", "4e", 0.3082, 0.1664, 0.2163], ["H", "4e", 0.3464, 0.5624, 0.8421], ["H", "4e", 0.3975, 0.5285, 0.6519], ["H", "4e", 0.4504, 0.036, 0.3164], ["Hg", "4e", 0.2522, 0.7153, 0.3038], ["C", "4e", 0.1615, 0.0661, 0.407], ["C", "4e", 0.237, 0.1205, 0.1527], ["C", "4e", 0.3645, 0.507, 0.7667], ["I", "4e", 0.0223, 0.6706, 0.7463], ["I", "4e", 0.2056, 0.5401, 0.3292], ["I", "4e", 0.467, 0.7325, 0.0419]], "relaxed_in": "r²SCAN+rVV10", "before_relaxation": {"source": "a calculated one from the Materials Project", "space_group": "P2_1/c", "cell": {"a": 9.294, "b": 15.957, "c": 8.916, "beta": 90.45}, "sites": [["N", "4e", 0.2351, 0.0425, 0.2456], ["H", "4e", 0.0857, 0.0978, 0.3947], ["H", "4e", 0.1455, 0.1529, 0.1502], ["H", "4e", 0.1564, 0.0046, 0.1976], ["H", "4e", 0.1716, 0.0044, 0.4634], ["H", "4e", 0.2704, 0.1013, 0.4555], ["H", "4e", 0.2785, 0.1013, 0.0379], ["H", "4e", 0.3326, 0.1595, 0.2017], ["H", "4e", 0.358, 0.5627, 0.8161], ["H", "4e", 0.3973, 0.5247, 0.6316], ["H", "4e", 0.458, 0.0333, 0.2931], ["Hg", "4e", 0.2423, 0.7164, 0.3205], ["C", "4e", 0.187, 0.063, 0.4013], ["C", "4e", 0.2487, 0.1198, 0.1518], ["C", "4e", 0.3724, 0.5066, 0.747], ["I", "4e", 0.0291, 0.6671, 0.7597], ["I", "4e", 0.188, 0.5445, 0.3259], ["I", "4e", 0.4466, 0.7327, 0.0508]]}}, "values": {"formation_energy_eV_per_atom": -0.265, "energy_above_hull_meV_per_atom": 64, "cohesive_energy_eV_per_atom": 3.4, "band_gap_eV": 2.52, "gap_is_direct": true, "least_direct_gap_eV": 2.52, "density_g_per_cm3": 3.63, "volume_Å3_per_atom": 16.3, "magnetic_order": "none", "formation_energy_with_spin_orbit_eV_per_atom": -0.263, "band_gap_with_spin_orbit_eV": 2.29, "least_direct_gap_with_spin_orbit_eV": 2.29, "covalent_groups_of_non_metals_per_formula_unit": {"C3H10N": 1}, "dimensions_of_bonding": 1, "is_polar": false, "nearest_neighbours_Å": {"N–H": 1.03, "H–C": 1.09, "Hg–I": 2.73}, "neighbours": {"N": "1 H at 1.03 Å and 3 C at 1.49 Å", "H1, H2, H4, H5, H6, H7, H8, H9 and H10": "1 C at 1.09 Å", "H3": "1 N at 1.03 Å, facing 1 I at 2.90 Å (N–H···I 137°)", "Hg": "4 I at 2.73 to 2.98 Å [HgI₄ tetrahedron, angles 95 to 123°]", "C1, C2 and C3": "3 H at 1.09 Å and 1 N at 1.49 Å", "I1 and I2": "1 Hg at 2.73 to 2.75 Å", "I3": "2 Hg at 2.88 and 2.98 Å (98° apart)"}, "lowest_mixture_of_other_formulas": [{"formula": "CH4", "space_group": "I-43m", "share_of_atoms": 0.417, "formation_energy_eV_per_atom": -0.258, "structure_is_from": "the Materials Project"}, {"formula": "NH4I", "space_group": "P4/nmm", "share_of_atoms": 0.333, "formation_energy_eV_per_atom": -0.499, "structure_is_from": "the Materials Project"}, {"formula": "HgI2", "space_group": "Cmc2_1", "share_of_atoms": 0.167, "formation_energy_eV_per_atom": -0.332, "structure_is_from": "the Materials Project"}, {"formula": "C", "share_of_atoms": 0.083}], "energy_above_that_mixture_meV_per_atom": 64}, "notes_on_the_results": {"notes": ["DFT reaches this structure both by itself and after a learned potential has taken the relaxation's first steps. No distortion of lower symmetry was looked for, except any that an order of spins or orbitals brings, so the crystal may be unstable against one.", "Through its 4 I, Hg shares corners with 2 Hg (Hg–I–Hg 98°). That count leaves out N and C.", "The strongest bonds, judged by their lengths, form chains and separate C₃H₁₀N groups, and the shortest contact between those is H–H at 2.52 Å. That joins two of one kind of part, and not parts of different kinds. Between atoms other than H it is N–I at 3.72 Å.", "The formation energy is relative to N₂ molecules, H₂ molecules, solid Hg, graphite and solid I₂.", "The relaxed crystal is itself among the listed phases, one from the Materials Project, and the Materials Project or the COD lists a sample in its space group.", "No moments survive from a start with parallel spins.", "The band gap is direct, at Γ.", "Its band edges weren't searched for again with spin–orbit coupling, so its gap with that may be too wide."]}, "run_times": {"relaxation_and_ground_state": ["The learned potential PET-MAD, first guess at the structure, which DFT may not use (72 atoms): 47 s on 4 vCPUs (AMD EPYC).", "r²SCAN+rVV10 single point, 3 runs (72 atoms): from 12 s (6 k-points) to 30 s (8 k-points, spin-polarised) on 16 vCPUs (AMD EPYC), summing to 67 s.", "r²SCAN+rVV10 relaxation, 3 runs (72 atoms): from 28 s (6 k-points, 9 steps) to 56 s (8 k-points, 11 steps) on 16 vCPUs (AMD EPYC), summing to 1.9 min.", "r²SCAN+rVV10 single point with band energies, 2 runs (72 atoms, 8 k-points): 13 s (bands at 5 k-points) and 31 s (bands at 34 k-points) on 16 vCPUs (AMD EPYC).", "r²SCAN+rVV10+SOC single point with band energies (72 atoms, 6 k-points, bands at 10 k-points): 44 s on 16 vCPUs (AMD EPYC).", "Together these used 75 vCPU-minutes."]}}